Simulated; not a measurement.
{"formula": "Bi5Ir2O12", "space_group": "C2/m", "property": "surface energy and work function", "of": {"face": "(0 0 1)", "terminations": ["Bi, with 2 O at 0.43 Å beneath it as cut", "BiO2, with 2 O at 0.60 Å beneath it as cut"]}, "method": {"name": "r²SCAN on a slab", "program": "dft", "known_error": "In our r²SCAN tests on four faces of Fe and Ni, work functions were 0.25 to 1.0 eV too low, and Fe's mean surface energy matched measurement; other magnets' are untested."}, "notes": ["The slab was started in the crystal's magnetic order, and no other was tried at the face.", "The surface stress is rough: in our test on one face of a metal, it went from 0.8 to 1.9 N/m with the mesh and the thickness.", "The cut breaks 15.4 Bi–O (2.36 to 2.52 Å) bonds per nm², for the two new faces together.", "The slab's two sides differ, so its energy and stress are their means, and any pair of numbers is in the order of the terminations.", "The slab is bare and stoichiometric. A learned potential (PET-OMat) chose its cut and starting positions, from which r²SCAN relaxed it, with its middle held. A reconstruction may have been missed, and no other thickness was tried.", "The values leave out spin–orbit coupling.", "The remaining notes are on the crystal's structure and ground state.", "Without a U, r²SCAN can turn an insulating oxide or halide with moments into a metal.", "r²SCAN can give a metal moments that are too large, or that the real one lacks, and can choose the wrong order."], "caution": "Some of these results are doubtful; see the notes after them.", "structure": {"cell": {"a": 12.684, "b": 6.152, "c": 7.361, "beta": 106.81}, "sites": [["Bi", "2a", 0, 0, 0], ["Bi", "4i", 0.3014, 0, 0.1448], ["Bi", "4i", 0.3042, 0, 0.6654], ["Ir", "4h", 0, 0.2477, 0.5], ["O", "4i", 0.0021, 0, 0.3296], ["O", "4i", 0.4967, 0, 0.675], ["O", "8j", 0.1533, 0.2459, 0.0842], ["O", "8j", 0.1617, 0.2646, 0.5853]], "relaxed_in": "r²SCAN", "starting_structure": "a calculated one from the Alexandria database", "slab": {"atoms": 76, "thickness_A": 14.1, "surface_cell": {"a": 7.05, "b": 11.2, "gamma": 98.6}}}, "values": {"mean_surface_energy_J_per_m2": 0.37, "work_function_eV": [3.26, 4.99], "mean_tensile_surface_stress_averaged_over_directions_N_per_m": 0.1, "outer_atoms_move_out_from_slab_middle_A": [{"Bi": -0.17}, {"Bi": -0.16, "O": -0.02}]}, "ground_state": {"method": "r²SCAN", "program": "dft", "energy_above_hull_meV_per_atom": 47, "magnetic_order": "antiferromagnetic"}, "notes_on_the_results": {"notes": ["The atoms of so soft a crystal can stay where the learned potential left them, with forces under the limit, so the outer atoms' moves are unsure.", "The remaining notes are on the crystal's structure and ground state.", "Spin–orbit coupling takes the ground state's density of states at the Fermi level from 0.24 to 0.31 per eV per atom.", "The moments vanish in a run with spin–orbit coupling, so the magnetic order that is given may exist only without it."]}, "run_times": {"this_property": ["The learned potential PET-OMat, first guess at the structure, which DFT may not use (38 atoms): 15 s on 4 vCPUs (AMD EPYC).", "The learned potential PET-OMat, screening and relaxations of candidate slabs, 4 runs: from 1.9 min (at most 96 atoms, 1 face) to 5.5 min (at most 96 atoms, 6 faces) on 16 vCPUs, summing to 15 min.", "r²SCAN relaxation in a fixed cell, 3 runs (spin-polarised, cell with vacuum): from 4.0 min (76 atoms, 15 k-points, 8 steps) to 11 min (76 atoms, 24 k-points, 6 steps) on 16 vCPUs (AMD EPYC), summing to 19 min.", "r²SCAN single point, 6 runs (spin-polarised): from 3.0 min (38 atoms, 380 k-points) to 9.8 min (76 atoms, 40 k-points, cell with vacuum) on 16 vCPUs (AMD EPYC), summing to 31 min.", "r²SCAN single point with band energies (76 atoms, 40 k-points, bands at 17 k-points, spin-polarised, cell with vacuum): 5.3 min on 16 vCPUs (AMD EPYC).", "Together these used 19 vCPU-hours.", "These runs were for 3 cuts of its faces together."]}}